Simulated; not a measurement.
{"formula": "Sc2AlGe2", "space_group": "C2/m", "property": "plasma frequency and Fermi velocity", "method": {"name": "r²SCAN", "program": "The DFT code and BoltzTraP2 26.3.1", "known_error": "In our tests on 28 metals, its plasma frequencies missed the measured ones by 13% in the median and were mostly too high, most of all in the magnets Fe and FeSn, at 1.7 and 2.6 times the measured."}, "notes": ["BoltzTraP2 interpolated the bands from 884 irreducible k-points. The sums over the Fermi surface are at 300 K, without spin–orbit coupling. The plasma frequency is Drude's, unscreened. All electrons are taken to have one mean free path λ, which isn't calculated. Correlations that make electrons heavier are left out."], "caution": "The crystal's structure or ground state is in some doubt; see the notes after the results.", "structure": {"cell": {"a": 10.433, "b": 4.046, "c": 9.654, "beta": 115.33}, "sites": [["Sc", "4i", 0.0107, 0, 0.1774], ["Sc", "4i", 0.1836, 0, 0.6038], ["Al", "4i", 0.2934, 0, 0.1682], ["Ge", "4i", 0.3596, 0, 0.9334], ["Ge", "4i", 0.4583, 0, 0.6064]], "relaxed_in": "r²SCAN", "starting_structure": "a calculated one from the Alexandria database"}, "values": {"plasma_frequency_eV": 2.92, "rms_fermi_velocity_1e5_m_per_s": 4.34, "resistivity_times_mean_free_path_1e-16_ohm_m2": 26.3, "lowest_plasma_frequency_eV": 2.5, "highest_plasma_frequency_eV": 3.49, "resistivity_times_mean_free_path_along_best_axis_1e-16_ohm_m2": 18.3, "resistivity_times_mean_free_path_along_worst_axis_1e-16_ohm_m2": 34.6}, "ground_state": {"method": "r²SCAN", "program": "dft", "energy_above_hull_meV_per_atom": 58, "magnetic_order": "none"}, "notes_on_the_results": {"notes": ["The plasma frequency is 3.49 eV at 12° from the normal to the ab plane, 2.69 at 12° from a and 2.50 along b, with a root mean square of 2.92. On their own k-mesh, these sums have 0.32 states per eV and atom at the Fermi level.", "The resistivity times λ is 18.3 × 10⁻¹⁶ Ω m² at 9° from c, 32.6 at 9° from the normal to the bc plane and 34.6 along b, with a harmonic mean of 26.3.", "The remaining notes are on the crystal's structure and ground state.", "Another structure of this formula, one built by analogy with a form of Sc₂AlSi₂, in space group P4/mbm, lies 46 meV per atom below the crystal."]}, "run_times": {"this_property": ["r²SCAN single point with band energies, 5 runs (10 atoms, 240 k-points): from 10 s (bands at 320 k-points) to 40 s (bands at 884 k-points) on 16 vCPUs, summing to 1.7 min.", "BoltzTraP2, band interpolation and Boltzmann transport, 3 runs (10 atoms, 6 bands): from 4 s (134 irreducible k-points) to 7 s (884 irreducible k-points) on 4 vCPUs (AMD EPYC), summing to 15 s.", "Together these used 28 vCPU-minutes."]}}